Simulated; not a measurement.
{"formula": "SnB4O7", "space_group": "Pmn2_1", "property": "band gap", "method": {"name": "HSE06, without phonons or spin–orbit coupling, but for the values that name the coupling", "program": "dft"}, "notes": ["The change that spin–orbit coupling makes to the gap is from HSE06 made self-consistent with it.", "Coordinates of k are in the reciprocal axes of the conventional cell.", "The remaining notes are on the crystal's structure and ground state.", "The measured crystal that matches it was made under high pressure, and may be only metastable at normal pressure."], "structure": {"cell": {"a": 10.873, "b": 4.451, "c": 4.237}, "sites": [["Sn", "2a", 0, 0.1712, 0], ["B", "4b", 0.1226, 0.6721, 0.4445], ["B", "4b", 0.2489, 0.8239, 0.9137], ["O", "2a", 0, 0.7679, 0.3354], ["O", "4b", 0.1382, 0.7273, 0.7739], ["O", "4b", 0.143, 0.359, 0.364], ["O", "4b", 0.2189, 0.8713, 0.2679]], "relaxed_in": "r²SCAN", "starting_structure": "a measured one from the Crystallography Open Database"}, "values": {"band_gap_eV": 4.8, "gap_type": "indirect", "valence_top_at": "zone-boundary point k = (0, 0.5, 0)", "conduction_bottom_at": "Γ", "least_direct_gap_eV": 5.45, "least_direct_gap_at": "Γ", "band_gap_with_spin_orbit_eV": 4.75, "least_direct_gap_with_spin_orbit_eV": 5.41}, "ground_state": {"method": "r²SCAN", "program": "dft", "energy_above_hull_meV_per_atom": 0, "band_gap_eV": 4.07, "band_gap_with_spin_orbit_eV": 4.02, "magnetic_order": "none"}, "notes_on_the_results": {"on_the_method": {"known_error": "In our tests on crystals other than halides to which it gave 4 to 6 eV, HSE06 missed 14 measured band gaps by 0.4 eV on average, nearly always too narrow, and 28 edges of absorption by as much, either way."}}, "run_times": {"this_property": ["HSE06 single point with band energies, 2 runs (24 atoms, bands at 1 k-point): 29 s (36 k-points) and 42 s (18 k-points) on 16 vCPUs (AMD EPYC).", "HSE06+SOC single point with band energies (24 atoms, 18 k-points, bands at 1 k-point): 1.9 min on 16 vCPUs (AMD EPYC).", "Together these used 50 vCPU-minutes."]}}